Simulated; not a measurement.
{"formula": "Mg2CdZn2Te5", "space_group": "I-4m2", "property": "point defect", "of": {"defect": "In on Cd's site"}, "method": {"name": "r²SCAN+rVV10 supercell at one k-point, searched from several starting structures in PBEsol, corrected for its size, and set against HSE06's band edges", "program": "VASP 6.6.1, with our DFT code for the band edges and the permittivity, and pydefect 0.10.1 for the correction", "known_error": "Twenty donors' levels were 0.15 eV from measured ones on average, but the seven deeper than 0.1 eV were 0.4 off and the worst 1.4; formation energies were 0.5 eV off for Schottky and Frenkel pairs, nearly all in halides, and a like calculation of neutral oxygen vacancies was 0.8 eV off."}, "notes": ["Charges from +1 to −1 were calculated, in a supercell of 50 atoms whose images lie 9.9 Å apart. There, at one mean-value k-point, away from Γ, VASP relaxed nine defect structures with PBEsol, and then, with r²SCAN+rVV10, the best at each charge that the defect held. A relaxation stops, often at its first step in the second functional, once it is predicted to gain under 4 meV more in the first or 8 meV in the second, and that gain is counted. One that runs out of steps may have up to 50 meV left. The size correction (after Kumagai and Oba) uses a static permittivity of 8.8 to 9.2 by axis.", "Only the nearest neighbours are listed, so longer bonds may be left out.", "The remaining notes are on the crystal's structure and ground state.", "The gap in r²SCAN+rVV10 is typically 20 to 30% too narrow, by our tests.", "With spin–orbit coupling a gap in r²SCAN+rVV10 is usually too narrow, so it needn't be nearer the real one than the gap without."], "caution": "Some of these results are doubtful; see the notes after them.", "structure": {"cell": {"a": 4.446, "c": 31.845}, "sites": [["Mg", "4e", 0, 0, 0.1979], ["Cd", "2a", 0, 0, 0], ["Zn", "4e", 0, 0, 0.4005], ["Te", "2c", 0, 0.5, 0.25], ["Te", "4f", 0, 0.5, 0.0538], ["Te", "4f", 0, 0.5, 0.6456]], "relaxed_in": "r²SCAN+rVV10", "starting_structure": "a calculated one, made by putting other elements into a structure from the Materials Project or the Crystallography Open Database and relaxing it with the learned potential PET-OMat"}, "values": {"host_band_gap_eV": 2.33, "stable_charges": null, "transition_levels": [{"charges": "+1/0", "above_valence_band_eV": null, "below_conduction_band_eV": null}, {"charges": "0/-1", "above_valence_band_eV": null, "below_conduction_band_eV": null}], "formation_energy_with_fermi_level_at_valence_band_top_eV": {"+1": -0.97, "0": null, "-1": 3.0}, "formation_energy_with_fermi_level_in_mid_gap_eV": null, "growth_for_these_energies": {"favours_the_defect": "most", "chemical_potentials_from_elements_at_0_K_eV": {"In": -0.01, "Cd": -0.16}, "in_equilibrium_with": ["the phases into which the crystal would decompose, in its place", "solid MgTe from the Materials Project", "solid ZnTe from the Materials Project", "solid InTe (structure by analogy)"]}, "unpaired_electrons": {"+1": 0, "0": 1, "-1": 0}}, "ground_state": {"method": "r²SCAN+rVV10", "program": "our DFT code", "energy_above_hull_meV_per_atom": 15, "magnetic_order": "none"}, "notes_on_the_results": {"notes": ["Aligned by the mean electrostatic potential, HSE06's valence-band top lies 0.26 eV below r²SCAN+rVV10's, and its conduction-band bottom 0.17 eV above r²SCAN+rVV10's, whose gap is 1.90 eV with the supercell's settings. These values leave out spin–orbit coupling, which narrows the ground state's gap by 0.26 eV. Unless it is said below, a deep level stays put while those edges move, so its depth changes by that edge's shift.", "The charges' crossing (+1/−1) lies 1.98 eV above the valence-band top.", "At a charge of +1, it has 4 Te at 2.79 Å, where Cd had 4 Te at 2.81 Å. At a charge of −1, it has 3 Te at 2.97 to 3.02 Å, 1 Cd at 3.17 Å and 2 Zn at 3.18 Å, where Cd had 4 Te at 2.81 Å, and lies 1.8 Å off the site. At a charge of 0 the defect has the localised electron. 35% of its orbital is on one In, with 49% in all on four Te nearby. The In's 4 bonds to Te, of 2.79 Å, lengthen by 0.16 Å.", "These energies put the crystal 15 meV per atom above its competing phases of other formulas, which is within the functional's error, so it is taken as level with them, which narrows the chemical potentials' range or fixes them.", "The following capture's numbers are only for information, and aren't settled, since the energy of one of its two charges isn't. At a charge of 0 the defect can capture a hole from the valence-band top, which frees 1.96 eV. The atoms then move, by 4.4 amu^½ Å in mass-weighted distance, and give 0.39 eV to phonons, so the emission peaks at 1.57 eV. Of that relaxation, 0.07 eV is the correction for the cell's size, mostly for the ions' polarisation beyond it. The motion and its forces are only those within the cell. By the forces that set off that motion, the phonons' mean energy is 16 meV, and so the Huang–Rhys factor is 25. That makes the band 0.18 eV wide at half its height in the cold, and 0.34 eV at 300 K. The two states' parabolas cross 1.6 eV up, which is the classical barrier to capture without light. Any error in HSE06's gap passes into these energies.", "At a charge of 0 the electron is loosely trapped. In our tests such ones came out up to 1.1 eV deeper than in HSE06, so that charge's energy and levels aren't settled. That charge may be the lowest in mid-gap, so the energy there isn't settled.", "These numbers aren't settled, and are only for information. The charges that came out stable are +1, 0 and −1. With the Fermi level at the valence-band top, the formation energy came out at 0.99 eV at a charge of 0. A localised carrier's energy is from an orbital of the distorted cell without it, and moves with its band edge from r²SCAN to HSE06. Counted from the valence-band top, the runs put the level (+1/0) at 1.96 eV and the level (0/−1) at 2.01 eV. In mid-gap the formation energy came out at 0.19 eV.", "With the Fermi level less than 0.97 eV above the valence-band top its energy is below zero, so it would form until it had pushed the Fermi level back."]}, "run_times": {"this_property": ["Our DFT code, r²SCAN single point, 2 runs (10 atoms): 8 s (25 k-points) and 16 s (144 k-points) on 4 vCPUs (AMD EPYC).", "Our DFT code, r²SCAN single point with band energies, 5 runs (10 atoms): from 8 s (25 k-points, bands at 6 k-points) to 22 s (25 k-points, bands at 49 k-points) on 4 vCPUs (AMD EPYC), summing to 61 s.", "Our DFT code, HSE06 single point with band energies (10 atoms, 25 k-points, bands at 1 k-point): 42 s on 16 vCPUs (AMD EPYC).", "Our DFT code, r²SCAN DFPT Γ-point phonons, permittivity and Born charges with their ground state (10 atoms, 49 k-points, 200-point k-mesh for the density and further k-points of its own for the field's response): 72 s on 16 vCPUs (AMD EPYC).", "pydefect, finite-size charge corrections, 13 runs: 2 to 3 s each on 4 vCPUs (AMD EPYC), summing to 30 s.", "Its runs, timed or not, include those on the perfect crystal, and any on an element, but not those behind its hull of competing phases."]}}